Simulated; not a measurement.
{"formula": "Sr3Ga2As4", "space_group": "C2/c", "property": "refractive index and optical absorption", "method": {"name": "r²SCAN+rVV10 by independent particles, moved to HSE06's gap, without excitons, local fields, phonons or spin–orbit coupling", "program": "dft", "known_error": "In our tests on 54 crystals with direct gaps over 1.2 eV, it missed the refractive index measured below the gap by 3% on average, while Abbe numbers were about a quarter too high, and absorption near the edge was often only half the measured."}, "notes": ["The onsets share the error of HSE06's gap. In our tests on 150 semiconductors to which it gave 1 to 4 eV, HSE06 missed the measured gap by 0.3 eV on average, and was up to about 1 eV too narrow in ionic ones.", "Coordinates of k are in the reciprocal axes of the conventional cell."], "caution": "Some of these results are doubtful; see the notes after them.", "values": {"refractive_index_at_long_wavelengths": 3.04, "electronic_permittivity": 9.24, "refractive_index_at_589_nm": 3.7, "refractive_index_at_589_nm_by_polarisation": {"at 45° from a": 3.55, "at 44° from c": 3.73, "along b": 3.82}, "birefringence_at_long_wavelengths": 0.193, "birefringence_at_589_nm": 0.268, "abbe_number": null, "onset_of_direct_absorption_at_1_per_μm_eV": 1.89, "onset_above_band_gap_eV": 0.54, "onset_of_direct_absorption_at_10_per_μm_eV": 2.36, "direct_absorption_at_589_nm_per_μm": 2.9, "efficiency_of_an_ideal_solar_cell_0.5_μm_thick_by_direct_absorption_percent": 21.7}, "structure": {"cell": {"a": 13.494, "b": 10.486, "c": 6.786, "beta": 90.34}, "sites": [["Sr", "4e", 0, 0.1003, 0.25], ["Sr", "8f", 0.1231, 0.3727, 0.9656], ["Ga", "8f", 0.2037, 0.1206, 0.583], ["As", "8f", 0.1169, 0.3249, 0.477], ["As", "8f", 0.1563, 0.0848, 0.9282]], "relaxed_in": "r²SCAN+rVV10", "starting_structure": "a calculated one from the Materials Project"}, "ground_state": {"method": "r²SCAN+rVV10", "program": "dft", "energy_above_hull_meV_per_atom": 0, "magnetic_order": "none"}, "notes_on_the_results": {"notes": ["Every transition is moved up by 0.28 eV, which makes the least direct gap 1.46 eV, as in HSE06. The band gap in HSE06 is 1.35 eV, and without phonons nothing is absorbed between the two.", "The transition across r²SCAN+rVV10's least direct gap, at a point near k = (0.22, 0, −0.01), is weak: its Kane energy 2|p|²/m is 0.43 eV, as a mean over polarisations. The first transition at that point whose mean Kane energy is 1 eV or more lies 0.48 eV higher.", "Direct absorption that is under 1 per μm, but can still matter in a thick piece, begins at the least direct gap of 1.46 eV.", "Some polarisation reaches 1 per μm at 1.49 eV, and at 2.09 eV all of them do, a spread of 0.60 eV. The first polarisation lies at 14° from c and the last at 21° from a, 83° apart.", "Up to 8 eV, the mean ε₂, smoothed, has a peak of 13 at 3.6 eV.", "Light of 589 nm lies above the direct gap, so the index there is the real part of a complex one, which we haven't tested and which can change fast with the wavelength. The mean index rises by 0.4737 from 656 to 486 nm, for an Abbe number of 5.7, which doesn't count, since the crystal absorbs at or near those wavelengths.", "Sunlight (AM1.5G) offers 34.7 mA/cm² above the band gap of 1.35 eV, of which a film 500 nm thick on a mirror, with no reflection at its front, absorbs 22.6 by direct transitions. With only the radiative loss of a perfect absorber with that gap, a film's efficiency would be 21.7%.", "The remaining notes are on the crystal's structure and ground state.", "At its size, the gap in r²SCAN+rVV10 is typically 20 to 40% too narrow, by our tests, and can be under half the real one."]}, "run_times": {"this_property": ["HSE06 single point with band energies (18 atoms, 36 k-points, bands at 3 k-points): 38 s on 32 vCPUs (AMD EPYC).", "r²SCAN+rVV10 single point with independent-particle optics, 2 runs (18 atoms, 36 k-points): 34 s (1 k-point for the optics, 58 empty bands) and 16 min (117 empty bands) on 4 vCPUs (AMD EPYC).", "Together these used 86 vCPU-minutes."]}}